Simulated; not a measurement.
{"formula": "LiNbO3", "space_group": "Amm2", "property": "Bader charges", "method": {"name": "r²SCAN, with Bader's analysis of the density", "program": "our DFT code", "known_error": "In our tests on over 100 crystals, our DFT code's and VASP's mean charges of an element differed by 0.01 e in the median, and by about 0.3 e at most, in perchlorates, where our DFT code's match a calculation with all the electrons."}, "notes": ["Sites are numbered by element in the order of the structure's list, and are given only where an element's atoms differ by 0.05 e or more.", "A Bader charge is not an oxidation state: in a salt it's usually smaller, and in an alloy it also counts how the atoms share the space.", "Our own script averages the atoms' charges, and gives any maximum of the density on a bond between two like atoms of a non-metal or metalloid to those atoms.", "The remaining notes are on the crystal's structure and ground state.", "The gap in r²SCAN is typically 20 to 30% too narrow, by our tests."], "structure": {"cell": {"a": 3.881, "b": 7.664, "c": 8.049}, "sites": [["Li", "2a", 0, 0, -0.0022], ["Li", "2a", 0, 0, 0.5], ["Nb", "4e", 0.5, 0.2438, 0.6594], ["O", "2b", 0.5, 0, 0.1682], ["O", "2b", 0.5, 0, 0.5712], ["O", "4d", 0, 0.2478, 0.6114], ["O", "4e", 0.5, 0.1931, 0.877]], "relaxed_in": "r²SCAN", "starting_structure": "a calculated one from the Alexandria database"}, "values": {"mean_charges_e": {"Li": 0.92, "Nb": 2.87, "O": -1.26}, "charges_of_unlike_sites_e": {"O1": -1.27, "O2": -1.33, "O3": -1.31, "O4": -1.17}, "mean_basin_volumes_Å3": {"Li": 3.8, "Nb": 9.2, "O": 15.6}}, "ground_state": {"method": "r²SCAN", "program": "our DFT code", "energy_above_hull_meV_per_atom": 81, "magnetic_order": "none"}, "notes_on_the_results": {"notes": ["The remaining notes are on the crystal's structure and ground state.", "The crystal lies 81 meV per atom above another structure of this formula, a measured one (COD 2101175) in space group R3c."]}, "run_times": {"this_property": ["Our DFT code, r²SCAN single point with Bader charges (10 atoms, 300 k-points): 35 s on 4 vCPUs (Intel Xeon)."]}}